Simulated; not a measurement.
{"formula": "W6PCl17", "space_group": "C2", "property": "orbital make-up of the electronic states", "method": {"name": "r²SCAN+U+rVV10 (U = 3 eV on W), with Löwdin's projections of the states", "program": "our DFT code", "known_error": "In our tests on eleven compounds of Cr to Ni, VASP's U, which acts on other orbitals than our DFT code's, gave the d states 1 to 9 points more of the valence edge, in one made the lowest empty state another band's, and moved the d states' centre up by up to 0.4 eV and the anion's p down by up to 0.6 in the five where those were compared, while another choice of orbitals often changes a share by 10 to 60% of itself."}, "notes": ["Our DFT code projects the states on free atoms' orbitals, made orthogonal by Löwdin's method, and our own script averages over energy, so counts and shares are approximate.", "A shell's centre is the mean energy of the middle 80% of its filled states, over all its element's atoms, and its marks are the means around their 10% and 90% points. Its count includes its share of the bonds, so a formally empty shell has one too.", "Energies are from the valence-band top, and states are counted down to −17 eV. A shell may have gaps between its marks, so its centre is a mean and needn't be a level. Weight in a distant band can pull a mark far out, and the centre too.", "The U lowers the filled states of the shell that it acts on and raises the empty ones, so these figures depend on its size.", "The shares of the highest filled and the lowest empty state are means over any states that are degenerate with them. Those within 0.3 eV can differ, since a flatter band nearby can outweigh that state.", "The rest of the states lies in shells that aren't named, such as most elements' outer s, or in no orbital, as between the atoms. Most metals' empty p shells aren't projected on, so their neighbours' counts and shares take in part of that weight.", "These states are calculated without spin–orbit coupling, which would split W 5d.", "The remaining notes are on the crystal's structure and ground state.", "The crystal's structure is within 0.1 Å of space group Imm2.", "The magnetic orders were compared without spin–orbit coupling, which is strong on W, and can change which is lowest.", "r²SCAN+U+rVV10 can choose the wrong magnetic order, or give one to a crystal that really has none.", "With a U, an order of the d orbitals can distort a crystal far more than it really does."], "caution": "The crystal's structure or ground state is in some doubt; see the notes after the results.", "structure": {"cell": {"a": 17.694, "b": 9.91, "c": 7.013, "beta": 113.08}, "sites": [["W", "4c", 0.0003, 0, 0.2308], ["W", "4c", 0.0871, 0.4127, 0.088], ["W", "4c", 0.1509, 0.1382, 0.1486], ["P", "2a", 0, 0.1921, 0], ["Cl", "2a", 0, 0.816, 0], ["Cl", "2b", 0, 0.1617, 0.5], ["Cl", "2b", 0, 0.8321, 0.5], ["Cl", "4c", 0.0005, 0.5162, 0.7531], ["Cl", "4c", 0.1477, 0.9683, 0.3961], ["Cl", "4c", 0.1479, 0.9699, 0.8978], ["Cl", "4c", 0.1682, 0.3054, 0.42], ["Cl", "4c", 0.1684, 0.3078, 0.9147], ["Cl", "4c", 0.1726, 0.6023, 0.1712], ["Cl", "4c", 0.2075, 0.6198, 0.7059]], "relaxed_in": "r²SCAN+U+rVV10 (U = 3 eV on W)", "starting_structure": "a calculated one from the Materials Project"}, "values": {"filled_shells": {"W 5d": {"electrons_per_atom": 4.5, "centre_eV": -3.47, "lower_mark_eV": null, "upper_mark_eV": -0.5}, "P 3p": {"electrons_per_atom": 3.7, "centre_eV": -4.0, "lower_mark_eV": -6.4, "upper_mark_eV": -1.3}, "Cl 3p": {"electrons_per_atom": 5.3, "centre_eV": -3.29, "lower_mark_eV": -5.4, "upper_mark_eV": -1.1}}, "shares_within_0.3_eV_of_the_valence_band_top_percent": {"Cl 3p": 55, "W 5d": 41, "P 3p": 2, "the rest": 2}, "shares_within_0.3_eV_of_the_conduction_band_bottom_percent": {"W 5d": 69, "Cl 3p": 21, "P 3p": 7, "the rest": 3}, "shares_of_the_highest_filled_state_percent": {"Cl 3p": 54, "W 5d": 41, "P 3p": 3, "the rest": 2}, "shares_of_the_lowest_empty_state_percent": {"W 5d": 69, "Cl 3p": 20, "P 3p": 7, "the rest": 3}}, "ground_state": {"method": "r²SCAN+U+rVV10", "program": "our DFT code", "energy_above_hull_meV_per_atom": 137, "magnetic_order": "antiferromagnetic"}, "notes_on_the_results": {"notes": ["Part of W 5d lies far down, among the s bands, which pull its lower mark down to −8.2 eV, so that isn't given as a value.", "The remaining notes are on the crystal's structure and ground state.", "The crystal's relaxation began in space group Imm2 with 24 atoms in the primitive cell, and didn't keep that symmetry.", "The lowest calculated mixture of competing phases rests on the fitted energy of W, with which that metal's compounds are usually off by 0.1 eV for each of its atoms, and seldom by over 0.3. Alloys and other metal-rich compounds of W are left out in r²SCAN+U+rVV10, and one of them might lower the mixture.", "The electrons with a U may settle in several states, and this is the lowest that a search found in this cell.", "The gap in r²SCAN+U+rVV10 may be too narrow, but a U on Mo or W can also open a gap in a crystal that is really a metal.", "A U works against bonds between atoms of Mo or W, and favours moments in their place: in our tests with r²SCAN, it removed the pairs of MoO₂'s measured structure, and took the real La₂Mo₂O₇ from 9 to 67 meV per atom above the hull. Here such atoms have moments and lie near enough to bond, so those moments, the structure and any gap may be false, and the crystal may seem more stable than it is."]}, "run_times": {"this_property": ["Our DFT code, r²SCAN+U+rVV10 single point with density of states (48 atoms, 3×3×3 k-mesh, 245-point k-mesh for the density of states, spin-polarised): 19 min on 16 vCPUs (AMD EPYC)."]}}